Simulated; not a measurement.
{"pair": "Si–Cd", "atomic_numbers": [14, 48], "series": ["Short-range repulsion between Si and another atom", "Short-range repulsion between Cd and another atom"], "about": "The energy of two neutral atoms as they're pushed together, over that of the separate atoms in the same method. It sets how an ion scatters and slows in plasma etching, sputtering and implantation. Each value is that of the lowest electronic state found with the nuclei at rest. A real collision can be too fast to stay in that state, and can eject electrons, and in a solid the neighbours change the last few eV.", "method": "All-electron calculations in PySCF, spin-unrestricted, with scalar relativity (spin-free X2C), Gaussian nuclei, density fitting and no spin–orbit coupling. The basis is Dyall's uncontracted all-electron triple-zeta one, to which we added even-tempered diffuse functions, and d and f functions in its gaps. It has no counterpoise correction. Of the functionals, r²SCAN is the main one, and only ωB97M-V has a term for dispersion.", "search": "At each distance r²SCAN searched the spins and the numbers of filled σ, π, δ and φ orbitals, in the like double-zeta basis, with real orbitals and the symmetry C2v. It moved one electron at a time, tried the neighbouring distances' configurations and orbitals, and tried opposite spins on the two atoms. The other methods ranked up to twelve of its configurations within 2 eV of its lowest, in that basis. Its own lowest few and each of theirs were then run in the triple-zeta basis, where each method gives its lowest. They all start from r²SCAN's orbitals, so they can miss a state that it puts higher or lacks, as where Hartree–Fock would part the two spins further, or slide into another of the same symmetry. No solution's stability was tested, so one may be a saddle point, and too high. For each free atom, up to eight within 2 eV were run in every method. A d-block atom was also run from every high-spin filling of its s and d orbitals, and of their hybrids. Under about 100 eV, Hartree–Fock then made a like search of its own for the pair, and gives the lower of its two results. MP2 and CCSD(T) weren't run on that search's states.", "correlated_methods": "CCSD(T) is unrestricted MP2 in the triple-zeta basis, plus the difference between CCSD(T) and MP2 in the double-zeta one, without its highest empty orbitals. For the pair it's the lowest over the configurations that are lowest in r²SCAN, ωB97M-V or MP2. A run with an amplitude over 0.6 has broken down, and isn't counted, for the pair or for an atom. CCSD(T) also needs the same Hartree–Fock determinant in both bases. So under 100 eV it isn't given where a jump in the difference between their MP2 correlation energies suggests otherwise, as at about 0.2% of points. MP2 and CCSD(T) correlate the outer 32 of the 62 electrons, and are given only at distances where a gap still lies between those and the rest. In MP2 tests of four heavy pairs that freeze shallow shells, that raised the repulsion by up to 4% at 20 to 110 eV, and by up to 16% at a few eV.", "formulas": "ZBL, Kr–C and Molière aren't calculations of this pair. They're the general screened Coulomb formulas that simulators of sputtering and implantation use, with the last two on Firsov's screening length, as in SDTrimSP's manual (Mutzke et al., report IPP 2019-02).", "numerical_checks": "A sample of 89 pairs was searched again, about twice as widely. Atoms with open d shells are the hardest to search, and there is one such atom in 39 of those pairs, and two in 14. Of the sample's 1845 distances, the second search was over 0.05 eV lower at 5 (at worst by 0.08 eV, for Mg–La at 2.2 Å, or 4% of its energy of 2.11 eV), and the first at 4 (at worst by 0.12 eV, for Br–Zr at 2 Å, or 7.1% of its energy of -1.67 eV). At 24 test geometries of 12 pairs, a much finer grid, exact integrals on the same density, and dropping fewer nearly dependent functions each moved r²SCAN's repulsion by at most 0.004 eV, and at most 0.7%.", "lab_check": "This sort of pair hasn't been checked against measurements, which we have only for pairs of noble gases. Pairs of noble gases missed our check against 26 curves of 14 pairs, which were fitted to the scattering of fast beams between 1954 and 1974, and mostly come from one review (Leonas, Sov. Phys. Usp. 15, 266 (1973)). At the middles of those curves, from 0.4 to 78 eV, r²SCAN's closest approach is off by a mean 5.4% (the mark was 5%, the signed mean is +3.7% and the worst 13%), CCSD(T)'s by 5.4% and the ZBL formula's by 9.7%. In its changes between pairs, of a mean 0.61 Å, r²SCAN is off by 21% (the mark was a third), with the right sign in 219 of the 222 over 0.1 Å.", "free_atoms_in_r²SCAN": {"Si": {"spin": 2, "highest_filled_level_eV": -4.9}, "Cd": {"spin": 0, "highest_filled_level_eV": -5.84}}, "energies_eV": [{"distance_Å": 0.2, "r²SCAN": 11873.3, "LDA": 11853.1, "PBE0": 11869.3, "ωB97M-V": 11874.1, "Hartree–Fock": 11884.8, "MP2": 11879.1, "CCSD(T)": 11879.9, "ZBL": 11899.3, "Kr–C": 11643.8, "Molière": 11325.5}, {"distance_Å": 0.25, "r²SCAN": 7301.0, "LDA": 7283.9, "PBE0": 7298.0, "ωB97M-V": 7301.7, "Hartree–Fock": 7310.8, "MP2": 7305.0, "CCSD(T)": 7305.8, "ZBL": 7328.1, "Kr–C": 7225.4, "Molière": 7191.5}, {"distance_Å": 0.3, "r²SCAN": 4842.9, "LDA": 4827.9, "PBE0": 4840.7, "ωB97M-V": 4843.9, "Hartree–Fock": 4852.7, "MP2": 4846.6, "CCSD(T)": 4847.5, "ZBL": 4777.4, "Kr–C": 4745.3, "Molière": 4877.7}, {"distance_Å": 0.35, "r²SCAN": 3373.6, "LDA": 3360.7, "PBE0": 3371.7, "ωB97M-V": 3374.2, "Hartree–Fock": 3382.4, "MP2": 3376.3, "CCSD(T)": 3377.2, "ZBL": 3249.0, "Kr–C": 3244.3, "Molière": 3463.0}, {"distance_Å": 0.4, "r²SCAN": 2377.7, "LDA": 2367.6, "PBE0": 2376.1, "ωB97M-V": 2378.0, "Hartree–Fock": 2383.3, "MP2": 2378.7, "CCSD(T)": 2379.4, "ZBL": 2283.8, "Kr–C": 2287.1, "Molière": 2539.6}, {"distance_Å": 0.45, "r²SCAN": 1704.8, "LDA": 1696.5, "PBE0": 1703.6, "ωB97M-V": 1705.0, "Hartree–Fock": 1709.1, "MP2": 1705.0, "CCSD(T)": 1705.6, "ZBL": 1648.6, "Kr–C": 1652.2, "Molière": 1906.7}, {"distance_Å": 0.5, "r²SCAN": 1253.1, "LDA": 1245.9, "PBE0": 1252.2, "ωB97M-V": 1253.3, "Hartree–Fock": 1257.2, "MP2": 1253.1, "CCSD(T)": 1253.7, "ZBL": 1216.4, "Kr–C": 1218.0, "Molière": 1456.6}, {"distance_Å": 0.6, "r²SCAN": 722.8, "LDA": 717.0, "PBE0": 722.2, "ωB97M-V": 723.1, "Hartree–Fock": 726.7, "MP2": 722.8, "CCSD(T)": 723.4, "ZBL": 697.2, "Kr–C": 695.2, "Molière": 882.1}, {"distance_Å": 0.7, "r²SCAN": 446.0, "LDA": 441.2, "PBE0": 445.6, "ωB97M-V": 446.3, "Hartree–Fock": 449.8, "MP2": 446.0, "CCSD(T)": 446.6, "ZBL": 421.0, "Kr–C": 417.7, "Molière": 552.4}, {"distance_Å": 0.8, "r²SCAN": 280.9, "LDA": 277.1, "PBE0": 280.9, "ωB97M-V": 281.6, "Hartree–Fock": 285.1, "MP2": 281.2, "CCSD(T)": 282.0, "ZBL": 264.2, "Kr–C": 260.9, "Molière": 353.9}, {"distance_Å": 0.9, "r²SCAN": 172.4, "LDA": 169.7, "PBE0": 172.5, "ωB97M-V": 173.0, "Hartree–Fock": 175.3, "MP2": 172.5, "CCSD(T)": 173.1, "ZBL": 170.8, "Kr–C": 167.9, "Molière": 230.5}, {"distance_Å": 1.0, "r²SCAN": 107.1, "LDA": 104.9, "PBE0": 107.3, "ωB97M-V": 107.6, "Hartree–Fock": 109.2, "MP2": 107.0, "CCSD(T)": 107.5, "ZBL": 113.2, "Kr–C": 110.5, "Molière": 152.1}, {"distance_Å": 1.1, "r²SCAN": 67.74, "LDA": 66.07, "PBE0": 68.03, "ωB97M-V": 68.25, "Hartree–Fock": 69.85, "MP2": 67.63, "CCSD(T)": 68.16, "ZBL": 76.54, "Kr–C": 74.0, "Molière": 101.3}, {"distance_Å": 1.2, "r²SCAN": 43.85, "LDA": 42.47, "PBE0": 44.19, "ωB97M-V": 44.35, "Hartree–Fock": 45.9, "MP2": 43.74, "CCSD(T)": 44.26, "ZBL": 52.7, "Kr–C": 50.25, "Molière": 68.11}, {"distance_Å": 1.3, "r²SCAN": 28.87, "LDA": 27.68, "PBE0": 29.23, "ωB97M-V": 29.36, "Hartree–Fock": 30.94, "MP2": 28.77, "CCSD(T)": 29.3, "ZBL": 36.88, "Kr–C": 34.49, "Molière": 46.1}, {"distance_Å": 1.4, "r²SCAN": 19.14, "LDA": 18.09, "PBE0": 19.51, "ωB97M-V": 19.63, "Hartree–Fock": 21.24, "MP2": 19.08, "CCSD(T)": 19.6, "ZBL": 26.2, "Kr–C": 23.88, "Molière": 31.38}, {"distance_Å": 1.5, "r²SCAN": 12.63, "LDA": 11.69, "PBE0": 12.99, "ωB97M-V": 13.12, "Hartree–Fock": 14.72, "MP2": 12.7, "CCSD(T)": 13.11, "ZBL": 18.86, "Kr–C": 16.64, "Molière": 21.48}, {"distance_Å": 1.6, "r²SCAN": 8.185, "LDA": 7.333, "PBE0": 8.52, "ωB97M-V": 8.663, "Hartree–Fock": 10.21, "MP2": 8.187, "CCSD(T)": 8.681, "ZBL": 13.76, "Kr–C": 11.67, "Molière": 14.76}, {"distance_Å": 1.8, "r²SCAN": 2.98, "LDA": 2.299, "PBE0": 3.265, "ωB97M-V": 3.442, "Hartree–Fock": 4.771, "MP2": 3.05, "CCSD(T)": 3.45, "ZBL": 7.566, "Kr–C": 5.816, "Molière": 7.054}, {"distance_Å": 2.0, "r²SCAN": 0.523, "LDA": -0.011, "PBE0": 0.755, "ωB97M-V": 0.958, "Hartree–Fock": 1.971, "MP2": 0.693, "CCSD(T)": 0.964, "ZBL": 4.327, "Kr–C": 2.94, "Molière": 3.413}, {"distance_Å": 2.2, "r²SCAN": -0.544, "LDA": -0.963, "PBE0": -0.36, "ωB97M-V": -0.146, "Hartree–Fock": 0.584, "MP2": -0.285, "CCSD(T)": -0.134, "ZBL": 2.554, "Kr–C": 1.503, "Molière": 1.668}, {"distance_Å": 2.4, "r²SCAN": -0.91, "LDA": -1.246, "PBE0": -0.768, "ωB97M-V": -0.559, "Hartree–Fock": -0.033, "MP2": -0.584, "CCSD(T)": -0.534, "ZBL": 1.547, "Kr–C": 0.775, "Molière": 0.822}], "closest_approach": {"about": "The turning point of a head-on collision with that energy in the centre-of-mass frame, by interpolating each method's energies.", "values": [{"energy_eV": 1, "distance_Å": {"r²SCAN": 1.946, "LDA": 1.891, "PBE0": 1.971, "ωB97M-V": 1.995, "Hartree–Fock": 2.126, "MP2": 1.961, "CCSD(T)": 1.996, "ZBL": 2.581, "Kr–C": 2.323, "Molière": 2.344}, "formulas'_errors_in_%_of_r²SCAN's_distance": {"ZBL": 32.6, "Kr–C": 19.4, "Molière": 20.5}, "of_the_methods_but_Hartree–Fock": {"spread_in_%_of_r²SCAN's_distance": 5.4, "against_ZBL": "all stop the atoms closer together"}}, {"energy_eV": 3, "distance_Å": {"r²SCAN": 1.799, "LDA": 1.761, "PBE0": 1.815, "ωB97M-V": 1.826, "Hartree–Fock": 1.911, "MP2": 1.803, "CCSD(T)": 1.827, "ZBL": 2.138, "Kr–C": 1.994, "Molière": 2.036}, "formulas'_errors_in_%_of_r²SCAN's_distance": {"ZBL": 18.8, "Kr–C": 10.9, "Molière": 13.2}, "of_the_methods_but_Hartree–Fock": {"spread_in_%_of_r²SCAN's_distance": 3.7, "against_ZBL": "all stop the atoms closer together"}}, {"energy_eV": 10, "distance_Å": {"r²SCAN": 1.555, "LDA": 1.534, "PBE0": 1.563, "ωB97M-V": 1.566, "Hartree–Fock": 1.606, "MP2": 1.555, "CCSD(T)": 1.566, "ZBL": 1.705, "Kr–C": 1.644, "Molière": 1.705}, "formulas'_errors_in_%_of_r²SCAN's_distance": {"ZBL": 9.7, "Kr–C": 5.7, "Molière": 9.7}, "of_the_methods_but_Hartree–Fock": {"spread_in_%_of_r²SCAN's_distance": 2.1, "against_ZBL": "all stop the atoms closer together"}}, {"energy_eV": 30, "distance_Å": {"r²SCAN": 1.291, "LDA": 1.281, "PBE0": 1.294, "ωB97M-V": 1.295, "Hartree–Fock": 1.308, "MP2": 1.29, "CCSD(T)": 1.294, "ZBL": 1.36, "Kr–C": 1.338, "Molière": 1.412}, "formulas'_errors_in_%_of_r²SCAN's_distance": {"ZBL": 5.4, "Kr–C": 3.6, "Molière": 9.4}, "of_the_methods_but_Hartree–Fock": {"spread_in_%_of_r²SCAN's_distance": 1.1, "against_ZBL": "all stop the atoms closer together"}}, {"energy_eV": 100, "distance_Å": {"r²SCAN": 1.015, "LDA": 1.01, "PBE0": 1.015, "ωB97M-V": 1.016, "Hartree–Fock": 1.019, "MP2": 1.014, "CCSD(T)": 1.016, "ZBL": 1.031, "Kr–C": 1.025, "Molière": 1.103}, "formulas'_errors_in_%_of_r²SCAN's_distance": {"ZBL": 1.6, "Kr–C": 1.0, "Molière": 8.7}, "of_the_methods_but_Hartree–Fock": {"spread_in_%_of_r²SCAN's_distance": 0.5, "against_ZBL": "all stop the atoms closer together"}}, {"energy_eV": 300, "distance_Å": {"r²SCAN": 0.786, "LDA": 0.783, "PBE0": 0.786, "ωB97M-V": 0.786, "Hartree–Fock": 0.789, "MP2": 0.786, "CCSD(T)": 0.787, "ZBL": 0.772, "Kr–C": 0.77, "Molière": 0.838}, "formulas'_errors_in_%_of_r²SCAN's_distance": {"ZBL": -1.8, "Kr–C": -2.1, "Molière": 6.6}, "of_the_methods_but_Hartree–Fock": {"spread_in_%_of_r²SCAN's_distance": 0.5, "against_ZBL": "all stop the atoms farther apart"}}, {"energy_eV": 1000, "distance_Å": {"r²SCAN": 0.539, "LDA": 0.538, "PBE0": 0.539, "ωB97M-V": 0.539, "Hartree–Fock": 0.54, "MP2": 0.539, "CCSD(T)": 0.539, "ZBL": 0.534, "Kr–C": 0.534, "Molière": 0.574}, "formulas'_errors_in_%_of_r²SCAN's_distance": {"ZBL": -1.0, "Kr–C": -1.0, "Molière": 6.5}, "of_the_methods_but_Hartree–Fock": {"spread_in_%_of_r²SCAN's_distance": 0.2, "against_ZBL": "all stop the atoms farther apart"}}, {"energy_eV": 3000, "distance_Å": {"r²SCAN": 0.3666, "LDA": 0.366, "PBE0": 0.3665, "ωB97M-V": 0.3666, "Hartree–Fock": 0.3669, "MP2": 0.3667, "CCSD(T)": 0.3667, "ZBL": 0.3609, "Kr–C": 0.3609, "Molière": 0.3726}, "formulas'_errors_in_%_of_r²SCAN's_distance": {"ZBL": -1.5, "Kr–C": -1.6, "Molière": 1.6}, "of_the_methods_but_Hartree–Fock": {"spread_in_%_of_r²SCAN's_distance": 0.2, "against_ZBL": "all stop the atoms farther apart"}}]}, "momentum_transfer_cross_section": {"about": "The classical scattering integral of 1 − cos θ over the impact area, at that energy in the centre-of-mass frame, by our own quadrature. A calculated curve counts only where it's positive, so the pair's attraction is left out. The nuclear stopping is the energy that the moving atom loses to one at rest, integrated over the impact area, and so is that area times half its loss in a head-on collision. It's for the elements' mean masses, and leaves out electronic stopping.", "values": [{"energy_eV": 100, "area_Å²": {"r²SCAN": 3.76, "LDA": 3.73, "PBE0": 3.77, "ωB97M-V": 3.77, "Hartree–Fock": 3.8, "MP2": 3.76, "CCSD(T)": 3.77, "ZBL": 3.96, "Kr–C": 3.9, "Molière": 4.46}, "formulas'_errors_in_%_of_r²SCAN's_area": {"ZBL": 5.3, "Kr–C": 3.7, "Molière": 18.6}, "nuclear_stopping": {"Si on Cd": {"energy_in_the_laboratory_eV": 125, "eV_Å²": {"r²SCAN": 150.0, "ZBL": 158.0}}, "Cd on Si": {"energy_in_the_laboratory_eV": 500, "eV_Å²": {"r²SCAN": 602.0, "ZBL": 634.0}}}}, {"energy_eV": 300, "area_Å²": {"r²SCAN": 2.33, "LDA": 2.31, "PBE0": 2.33, "ωB97M-V": 2.33, "Hartree–Fock": 2.34, "MP2": 2.33, "CCSD(T)": 2.33, "ZBL": 2.29, "Kr–C": 2.28, "Molière": 2.69}, "formulas'_errors_in_%_of_r²SCAN's_area": {"ZBL": -1.4, "Kr–C": -2.0, "Molière": 15.5}, "nuclear_stopping": {"Si on Cd": {"energy_in_the_laboratory_eV": 375, "eV_Å²": {"r²SCAN": 279.0, "ZBL": 275.0}}, "Cd on Si": {"energy_in_the_laboratory_eV": 1501, "eV_Å²": {"r²SCAN": 1120.0, "ZBL": 1100.0}}}}, {"energy_eV": 1000, "area_Å²": {"r²SCAN": 1.18, "LDA": 1.18, "PBE0": 1.18, "ωB97M-V": 1.18, "Hartree–Fock": 1.19, "MP2": 1.18, "CCSD(T)": 1.19, "ZBL": 1.15, "Kr–C": 1.15, "Molière": 1.35}, "formulas'_errors_in_%_of_r²SCAN's_area": {"ZBL": -3.2, "Kr–C": -3.3, "Molière": 13.9}, "nuclear_stopping": {"Si on Cd": {"energy_in_the_laboratory_eV": 1250, "eV_Å²": {"r²SCAN": 474.0, "ZBL": 459.0}}, "Cd on Si": {"energy_in_the_laboratory_eV": 5003, "eV_Å²": {"r²SCAN": 1900.0, "ZBL": 1840.0}}}}, {"energy_eV": 3000, "area_Å²": {"r²SCAN": 0.567, "LDA": 0.565, "PBE0": 0.567, "ωB97M-V": 0.567, "Hartree–Fock": 0.568, "MP2": 0.567, "CCSD(T)": 0.567, "ZBL": 0.551, "Kr–C": 0.552, "Molière": 0.616}, "formulas'_errors_in_%_of_r²SCAN's_area": {"ZBL": -2.8, "Kr–C": -2.7, "Molière": 8.6}, "nuclear_stopping": {"Si on Cd": {"energy_in_the_laboratory_eV": 3750, "eV_Å²": {"r²SCAN": 680.0, "ZBL": 661.0}}, "Cd on Si": {"energy_in_the_laboratory_eV": 15008, "eV_Å²": {"r²SCAN": 2720.0, "ZBL": 2650.0}}}}]}, "electronic_states": {"about": "In r²SCAN. The screening is the energy as a share of the bare nuclei's repulsion. The spin is the excess of electrons with one spin over those with the other, or 2S. Where S² is well over S(S + 1), the determinant mixes several spin states, and its spin needn't be the true ground state's. Other methods' spins are given where their lowest configuration's differs. A dipole is positive if the second atom's end is. The next configuration's energy is over the lowest's, and is given only where one that was run lies within 1 eV. It has to differ in its numbers of σ, π, δ or φ electrons, or of doubly filled orbitals.", "values": [{"distance_Å": 0.2, "screening": 0.245, "electrons": "24 σ, 28 π, 10 δ", "spin": 2, "S²": 2.01, "highest_filled_level_eV": -6.36, "dipole_D": -0.5, "starts_tried": 13}, {"distance_Å": 0.25, "screening": 0.189, "electrons": "24 σ, 28 π, 10 δ", "spin": 2, "S²": 2.01, "highest_filled_level_eV": -6.98, "dipole_D": -1.56, "starts_tried": 14}, {"distance_Å": 0.3, "screening": 0.15, "electrons": "25 σ, 28 π, 9 δ", "spin": 2, "S²": 2.01, "highest_filled_level_eV": -7.27, "dipole_D": -1.06, "starts_tried": 16}, {"distance_Å": 0.35, "screening": 0.122, "electrons": "26 σ, 28 π, 8 δ", "spin": 0, "S²": 0.0, "highest_filled_level_eV": -7.65, "dipole_D": -0.9, "starts_tried": 8}, {"distance_Å": 0.4, "screening": 0.0983, "electrons": "26 σ, 28 π, 8 δ", "spin": 0, "S²": 0.0, "highest_filled_level_eV": -7.22, "dipole_D": -0.87, "starts_tried": 6}, {"distance_Å": 0.45, "screening": 0.0793, "electrons": "26 σ, 28 π, 8 δ", "spin": 0, "S²": 0.0, "highest_filled_level_eV": -6.67, "dipole_D": -0.32, "starts_tried": 5}, {"distance_Å": 0.5, "screening": 0.0648, "electrons": "26 σ, 28 π, 8 δ", "spin": 0, "S²": 0.0, "highest_filled_level_eV": -6.33, "dipole_D": 0.47, "starts_tried": 5}, {"distance_Å": 0.6, "screening": 0.0448, "electrons": "26 σ, 28 π, 8 δ", "spin": 0, "S²": 0.0, "highest_filled_level_eV": -6.41, "dipole_D": 1.57, "starts_tried": 6}, {"distance_Å": 0.7, "screening": 0.0323, "electrons": "26 σ, 28 π, 8 δ", "spin": 0, "S²": 0.0, "highest_filled_level_eV": -6.91, "dipole_D": 2.21, "starts_tried": 7}, {"distance_Å": 0.8, "screening": 0.0232, "electrons": "27 σ, 27 π, 8 δ", "spin": 2, "S²": 2.01, "highest_filled_level_eV": -6.26, "dipole_D": 1.69, "next_configuration_eV": 0.71, "starts_tried": 12}, {"distance_Å": 0.9, "screening": 0.016, "electrons": "27 σ, 27 π, 8 δ", "spin": 2, "S²": 2.01, "highest_filled_level_eV": -5.44, "dipole_D": 0.86, "next_configuration_eV": 0.64, "starts_tried": 11}, {"distance_Å": 1.0, "screening": 0.0111, "electrons": "28 σ, 26 π, 8 δ", "spin": 2, "S²": 2.01, "highest_filled_level_eV": -5.27, "dipole_D": -0.82, "next_configuration_eV": 0.05, "starts_tried": 11}, {"distance_Å": 1.1, "screening": 0.0077, "electrons": "28 σ, 26 π, 8 δ", "spin": 2, "S²": 2.01, "highest_filled_level_eV": -5.45, "dipole_D": -0.39, "next_configuration_eV": 0.47, "starts_tried": 10}, {"distance_Å": 1.2, "screening": 0.00544, "electrons": "28 σ, 26 π, 8 δ", "spin": 2, "S²": 2.01, "highest_filled_level_eV": -5.57, "dipole_D": -0.06, "next_configuration_eV": 0.77, "starts_tried": 11}, {"distance_Å": 1.3, "screening": 0.00388, "electrons": "28 σ, 26 π, 8 δ", "spin": 2, "S²": 2.01, "highest_filled_level_eV": -5.67, "dipole_D": 0.24, "next_configuration_eV": 1.0, "starts_tried": 11}, {"distance_Å": 1.4, "screening": 0.00277, "electrons": "28 σ, 26 π, 8 δ", "spin": 2, "S²": 2.01, "highest_filled_level_eV": -5.75, "dipole_D": 0.55, "starts_tried": 13}, {"distance_Å": 1.5, "screening": 0.00196, "electrons": "28 σ, 26 π, 8 δ", "spin": 2, "S²": 2.01, "highest_filled_level_eV": -5.63, "dipole_D": 0.85, "starts_tried": 13}, {"distance_Å": 1.6, "screening": 0.00135, "electrons": "28 σ, 26 π, 8 δ", "spin": 2, "S²": 2.01, "highest_filled_level_eV": -5.51, "dipole_D": 1.15, "starts_tried": 14}, {"distance_Å": 1.8, "screening": 0.000554, "electrons": "28 σ, 26 π, 8 δ", "spin": 2, "S²": 2.01, "highest_filled_level_eV": -5.28, "dipole_D": 1.69, "starts_tried": 15}, {"distance_Å": 2.0, "screening": 0.000108, "electrons": "28 σ, 26 π, 8 δ", "spin": 2, "S²": 2.01, "highest_filled_level_eV": -5.07, "dipole_D": 2.11, "starts_tried": 15}, {"distance_Å": 2.2, "screening": -0.000124, "electrons": "28 σ, 26 π, 8 δ", "spin": 2, "S²": 2.01, "highest_filled_level_eV": -4.88, "dipole_D": 2.38, "starts_tried": 16}, {"distance_Å": 2.4, "screening": -0.000226, "electrons": "28 σ, 26 π, 8 δ", "spin": 2, "S²": 2.02, "highest_filled_level_eV": -4.74, "dipole_D": 2.52, "starts_tried": 16}]}, "convergence_with_the_basis": [{"distance_Å": 0.35, "r²SCAN_eV": {"double_zeta": 3407.9, "triple_zeta": 3373.6, "quadruple_zeta": 3370.2}, "triple_over_quadruple_in_%": 0.1}, {"distance_Å": 0.8, "r²SCAN_eV": {"double_zeta": 283.8, "triple_zeta": 280.9, "quadruple_zeta": 280.5}, "triple_over_quadruple_in_%": 0.1}, {"distance_Å": 1.3, "r²SCAN_eV": {"double_zeta": 29.44, "triple_zeta": 28.87, "quadruple_zeta": 28.8}, "triple_over_quadruple_in_%": 0.2}, {"distance_Å": 1.8, "r²SCAN_eV": {"double_zeta": 3.161, "triple_zeta": 2.98, "quadruple_zeta": 2.965}, "triple_over_quadruple_in_%": 0.5}], "against_VASP": {"about": "How close VASP's PAW files can come. These are other runs than those above: r²SCAN without spin and with Fermi smearing of 0.3 eV, for the pair and its atoms, so that both codes treat spin and occupations alike. The values are free energies. VASP had its PBE-made files, a cubic box of 11 Å and the stated cutoff. Its error is against PySCF with all electrons, and includes those of its frozen cores, its overlapping spheres, its cutoff and its box, and that of PySCF's basis. The box's reached 3.5% in tests with Cs, at 3 eV. VASP's error is given as a percentage only where the all-electron repulsion is over 3 eV. A null is a run that didn't converge or finish, as VASP's may not where its spheres overlap far.", "values": [{"distance_Å": 0.9, "all_electrons_eV": 172.2, "VASP_eV": {"Si and Cd at 400 eV": 87.03, "Si_sv_GW and Cd_sv_GW at 900 eV": 200.0}, "error_in_%": {"Si and Cd at 400 eV": -49.5, "Si_sv_GW and Cd_sv_GW at 900 eV": 16.1}}, {"distance_Å": 1.0, "all_electrons_eV": 106.8, "VASP_eV": {"Si and Cd at 400 eV": 64.37, "Si_sv_GW and Cd_sv_GW at 900 eV": 120.5}, "error_in_%": {"Si and Cd at 400 eV": -39.7, "Si_sv_GW and Cd_sv_GW at 900 eV": 12.9}}, {"distance_Å": 1.1, "all_electrons_eV": 67.61, "VASP_eV": {"Si and Cd at 400 eV": 48.29, "Si_sv_GW and Cd_sv_GW at 900 eV": 73.88}, "error_in_%": {"Si and Cd at 400 eV": -28.6, "Si_sv_GW and Cd_sv_GW at 900 eV": 9.3}}, {"distance_Å": 1.2, "all_electrons_eV": 43.77, "VASP_eV": {"Si and Cd at 400 eV": 36.01, "Si_sv_GW and Cd_sv_GW at 900 eV": 46.25}, "error_in_%": {"Si and Cd at 400 eV": -17.7, "Si_sv_GW and Cd_sv_GW at 900 eV": 5.7}}, {"distance_Å": 1.3, "all_electrons_eV": 28.8, "VASP_eV": {"Si and Cd at 400 eV": 26.27, "Si_sv_GW and Cd_sv_GW at 900 eV": 29.68}, "error_in_%": {"Si and Cd at 400 eV": -8.8, "Si_sv_GW and Cd_sv_GW at 900 eV": 3.1}}, {"distance_Å": 1.4, "all_electrons_eV": 19.08, "VASP_eV": {"Si and Cd at 400 eV": 18.6, "Si_sv_GW and Cd_sv_GW at 900 eV": 19.4}, "error_in_%": {"Si and Cd at 400 eV": -2.5, "Si_sv_GW and Cd_sv_GW at 900 eV": 1.7}}, {"distance_Å": 1.5, "all_electrons_eV": 12.58, "VASP_eV": {"Si and Cd at 400 eV": 12.72, "Si_sv_GW and Cd_sv_GW at 900 eV": 12.72}, "error_in_%": {"Si and Cd at 400 eV": 1.1, "Si_sv_GW and Cd_sv_GW at 900 eV": 1.1}}, {"distance_Å": 1.6, "all_electrons_eV": 8.149, "VASP_eV": {"Si and Cd at 400 eV": 8.378, "Si_sv_GW and Cd_sv_GW at 900 eV": 8.21}, "error_in_%": {"Si and Cd at 400 eV": 2.8, "Si_sv_GW and Cd_sv_GW at 900 eV": 0.7}}, {"distance_Å": 1.8, "all_electrons_eV": 2.977, "VASP_eV": {"Si and Cd at 400 eV": 3.084, "Si_sv_GW and Cd_sv_GW at 900 eV": 2.984}}, {"distance_Å": 2.0, "all_electrons_eV": 0.546, "VASP_eV": {"Si and Cd at 400 eV": 0.582, "Si_sv_GW and Cd_sv_GW at 900 eV": 0.544}}, {"distance_Å": 2.2, "all_electrons_eV": -0.51, "VASP_eV": {"Si and Cd at 400 eV": -0.496, "Si_sv_GW and Cd_sv_GW at 900 eV": -0.512}}]}, "run_times": ["a free atom's levels in PySCF, in r²SCAN and then Hartree–Fock, to choose its frozen core, 2 runs (1 atoms): 2 to 3 s each on 16 vCPUs (AMD EPYC).", "all-electron runs of a free atom in PySCF: a search of its configurations in r²SCAN, and then LDA, PBE0, ωB97M-V, Hartree–Fock, MP2 and CCSD(T), 2 runs (1 atoms): 12 to 22 s each on 16 vCPUs (AMD EPYC).", "all-electron runs of the pair at each distance in PySCF: a search of its configurations in r²SCAN, and then LDA, PBE0, ωB97M-V, Hartree–Fock, MP2 and CCSD(T) (2 atoms): 2,617 s on 32 vCPUs (AMD EPYC).", "a search of the pair's configurations, in all-electron Hartree–Fock in PySCF (2 atoms): 645 s on 16 vCPUs (AMD EPYC).", "all-electron r²SCAN single points without spin in PySCF, of the pair and its atoms (2 atoms): 71 s on 16 vCPUs (AMD EPYC)."]}